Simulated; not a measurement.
{"material": "amorphous Ge₃₃S₄₇Se₂₀", "family": "selector and phase-change alloys", "design": {"base": "S", "second": "Se", "second_percent": 20, "third": "Ge", "third_percent": 33, "fourth": null, "fourth_percent": 0}, "nominal_atomic_percent": {"Ge": 33.0, "S": 47.0, "Se": 20.0}, "method": "One cell of this glass, which learned potentials quenched from the melt and DFT then relaxed. One cell's values scatter about the glass's. The melts were cooled under a load, which was chosen to bring six trial glasses near their measured densities. So fast a quench leaves more disorder than a real glass has, and the composition may really crystallise or unmix. VASP then calculated the cells in r²SCAN+rVV10 at one k-point, without spin. A cell counts as relaxed if no force is over 0.15 eV/Å. A learned potential proposes how the ions follow a strain or a field, and directions in which it slides are pinned. That can leave one cell's modulus a fifth too high. The moduli are Voigt's averages, an upper bound. Neighbours are counted within 0.4 Å of the sum of their covalent radii but not across four-membered rings, and their means are over the atoms. The mean bond length averages each kind of bond's median. The formation energy is from the elements' crystals and molecules, whose runs had their own cutoff and k-meshes, with no correction. The electrons' responses are plain r²SCAN's. The spectrum is of independent electrons on a finer mesh, with the empty bands raised by HSE06's shift. Tauc's line is fitted where α is 100,000 to 400,000 per cm. The index is at 1550 nm, from that spectrum alone. The index leaves out the defects' absorption, below the Tauc gap or under 0.25 eV in r²SCAN. A nearly gapless cell's index can be a fifth from the others'.", "check_against_measurements": {"summary": "Against measurements on chalcogenide films and glasses, this method's mean error, and its root-mean-square error in a change, were: density 3% low and 4% (32 cases, and 1 with no value); Young's modulus 14% low and 20% (32 cases); index 7% high and 11% (18 cases); dielectric constant κ 4% high and 24% (8 cases, and 2 with no value); Tauc gap 22% low and 29% (27 cases). Over amorphous materials of all sorts, they were 1% high and 2% for 50 bond lengths, and 1% high and 13% for 53 coordination numbers. Between like materials the Tauc gap did no better than predicting no change. There were too few cases to judge dielectric constant κ. No formation energy or thermal conductivity was compared.", "properties": {"density": {"bar": "met", "least_change_taken_as_resolved": "10%"}, "Young's modulus": {"bar": "missed, with an error in a change of 20%, against a bar of 13% and 44% for predicting no change", "least_change_taken_as_resolved": "22%"}, "refractive index": {"bar": "missed, with an error in a change of 11%, against a bar of 3.5% and 22% for predicting no change", "least_change_taken_as_resolved": "13%"}, "mean bond length": {"bar": "missed, with an error in a change of 2.7% among films, against a bar of 2% and 22% for predicting no change", "least_change_taken_as_resolved": "4%"}, "mean coordination number": {"bar": "missed, with an error in a change of 13% (15% among films), against a bar of 10% and 69% for predicting no change", "least_change_taken_as_resolved": "17%"}}, "failed": {"Tauc gap, between like materials": "an error in a change of 29%, against a bar of 9% and 24% for predicting no change"}}, "atoms_in_the_cell": {"Ge": 33, "S": 47, "Se": 20}, "density_g_per_cm3": 3.038, "youngs_modulus_gpa": 15.266, "mean_coordination": 2.66, "mean_bond_length_angstrom": 2.277, "formation_energy_ev_per_atom": -0.251, "static_dielectric_constant": 6.298, "refractive_index": 2.128, "tauc_gap_ev": 2.158, "bulk_modulus_gpa": 11.348, "shear_modulus_gpa": 5.983, "electronic_dielectric_constant": 4.502, "hse06_gap_between_levels_at_gamma_ev": 1.475, "failures": [], "structure_from_the_learned_potential": {"cubic_cell_side_angstrom": 14.242, "positions_angstrom": {"Ge": [[0.79, 5.885, 13.821], [6.468, 9.08, 6.928], [3.991, 9.129, 9.073], [11.578, 1.856, 2.072], [6.689, 9.28, 0.937], [3.859, 1.985, 11.627], [8.573, 3.176, 0.592], [4.026, 9.477, 13.144], [2.6, 5.067, 11.018], [12.298, 11.279, 13.039], [4.051, 11.224, 6.15], [0.858, 12.73, 6.327], [13.549, 4.812, 2.664], [12.781, 5.281, 5.912], [9.697, 4.613, 6.982], [9.321, 12.353, 10.926], [11.07, 3.255, 9.112], [12.07, 11.11, 6.194], [0.169, 5.306, 8.62], [4.545, 2.773, 4.904], [3.347, 6.049, 7.77], [9.434, 10.707, 13.474], [2.03, 13.774, 9.555], [9.061, 9.589, 5.915], [0.179, 12.293, 11.349], [11.661, 4.48, 14.01], [12.436, 12.993, 4.114], [4.148, 13.844, 3.45], [5.973, 2.423, 13.649], [13.161, 2.758, 6.426], [8.884, 0.415, 9.253], [6.859, 2.333, 6.723], [4.502, 12.068, 1.123]], "S": [[2.036, 0.038, 7.39], [7.545, 13.657, 10.757], [11.283, 9.669, 14.166], [13.058, 2.742, 3.533], [13.24, 6.789, 7.543], [4.89, 9.313, 5.407], [3.176, 1.603, 3.622], [0.033, 14.071, 4.718], [0.184, 0.18, 10.686], [4.027, 1.355, 13.779], [7.729, 7.757, 2.219], [9.708, 2.131, 10.456], [1.904, 11.633, 10.168], [7.9, 11.159, 0.691], [1.982, 11.025, 5.431], [14.168, 6.081, 4.346], [7.945, 7.675, 6.039], [9.593, 2.767, 2.537], [5.705, 3.238, 11.578], [10.875, 12.955, 5.724], [10.437, 13.016, 9.153], [5.79, 13.716, 1.907], [8.867, 10.223, 11.359], [1.776, 4.498, 7.323], [4.362, 11.26, 8.393], [9.489, 8.714, 2.718], [9.529, 4.609, 13.387], [6.726, 2.359, 4.501], [7.617, 4.227, 7.607], [9.077, 10.381, 3.818], [10.758, 2.525, 6.953], [3.861, 4.85, 4.431], [7.728, 10.906, 7.129], [0.9, 6.372, 10.388], [5.97, 8.134, 8.869], [10.449, 5.359, 8.967], [2.462, 8.119, 7.794], [12.915, 10.814, 4.131], [12.699, 10.915, 10.903], [2.936, 5.608, 13.129], [1.936, 2.939, 11.044], [4.34, 5.447, 9.699], [7.981, 0.46, 7.233], [5.974, 8.355, 13.306], [1.039, 4.502, 1.319], [7.923, 1.315, 13.777], [5.01, 10.103, 2.119]], "Se": [[13.45, 3.114, 9.195], [2.953, 8.719, 11.178], [4.573, 2.337, 7.246], [10.519, 5.745, 5.132], [6.422, 4.059, 1.047], [5.243, 13.135, 5.442], [13.131, 5.335, 12.39], [0.511, 8.243, 14.02], [4.97, 5.885, 6.019], [13.661, 11.635, 7.822], [2.551, 8.899, 0.756], [11.705, 5.841, 1.691], [4.218, 0.197, 10.157], [0.071, 12.212, 13.733], [4.395, 11.838, 13.033], [10.419, 12.931, 13.07], [2.515, 12.599, 2.28], [11.073, 9.203, 7.045], [12.303, 2.193, 14.132], [11.57, 13.707, 2.063]]}}, "structure_relaxed_by_dft": {"cubic_cell_side_angstrom": 14.418, "positions_angstrom": {"Ge": [[0.779, 5.962, 13.921], [6.618, 9.29, 6.921], [4.134, 9.355, 9.136], [11.938, 1.727, 1.916], [6.692, 9.592, 0.912], [3.896, 2.136, 11.802], [8.807, 2.918, 0.419], [4.008, 9.746, 13.244], [2.647, 5.222, 11.098], [12.424, 11.716, 13.207], [4.089, 11.453, 6.259], [0.866, 12.911, 6.473], [13.627, 4.742, 2.655], [12.809, 5.068, 6.097], [9.934, 4.262, 7.58], [9.345, 12.458, 11.037], [11.083, 2.724, 10.013], [12.267, 11.24, 6.227], [0.3, 5.321, 8.617], [4.645, 2.866, 5.046], [3.526, 6.246, 7.868], [9.585, 11.04, 13.766], [2.092, 14.039, 9.661], [9.256, 9.736, 5.889], [0.196, 12.609, 11.44], [11.929, 4.324, 14.046], [12.714, 13.115, 4.135], [4.119, 14.126, 3.534], [6.049, 2.437, 13.799], [13.221, 2.598, 6.84], [8.568, 0.302, 9.392], [6.939, 2.275, 6.872], [4.414, 12.338, 1.158]], "S": [[2.147, 0.017, 7.47], [7.355, 13.305, 10.742], [11.499, 10.184, 0.125], [13.277, 2.637, 3.446], [13.365, 6.704, 7.587], [4.97, 9.567, 5.469], [3.205, 1.741, 3.757], [0.088, 14.244, 4.828], [0.221, 0.306, 10.721], [4.044, 1.463, 13.953], [7.694, 8.051, 2.227], [8.755, 2.168, 10.407], [1.931, 11.885, 10.279], [7.959, 11.45, 0.746], [1.996, 11.17, 5.619], [14.069, 5.968, 4.417], [8.06, 7.865, 5.983], [9.854, 2.455, 2.331], [5.744, 3.372, 11.778], [11.059, 13.055, 5.666], [10.44, 13.351, 9.362], [5.724, 13.975, 1.943], [9.219, 10.317, 11.673], [1.993, 4.798, 7.24], [4.478, 11.504, 8.493], [9.536, 8.856, 2.64], [9.827, 4.222, 13.293], [6.771, 2.285, 4.619], [7.709, 4.162, 7.722], [9.35, 10.54, 3.778], [10.903, 2.216, 7.506], [4.105, 5.011, 4.572], [7.941, 11.082, 7.116], [0.956, 6.481, 10.408], [6.113, 8.347, 8.883], [10.627, 5.007, 9.521], [2.606, 8.316, 7.898], [13.245, 10.945, 4.218], [12.841, 11.252, 11.086], [2.94, 5.724, 13.244], [2.028, 3.066, 11.08], [4.451, 5.636, 9.849], [7.861, 0.282, 7.284], [6.013, 8.708, 13.42], [1.023, 4.681, 1.33], [7.876, 1.13, 13.846], [4.962, 10.349, 2.088]], "Se": [[13.923, 3.207, 9.138], [3.074, 8.919, 11.239], [4.627, 2.46, 7.375], [10.496, 5.444, 5.612], [6.762, 3.991, 1.015], [5.229, 13.377, 5.505], [13.365, 5.331, 12.455], [0.494, 8.341, 14.051], [5.206, 6.037, 6.161], [13.753, 11.88, 7.934], [2.508, 9.054, 0.62], [11.746, 5.633, 1.588], [4.251, 0.302, 10.34], [0.047, 12.646, 13.839], [4.249, 12.14, 13.234], [10.419, 13.255, 13.186], [2.461, 12.854, 2.399], [11.277, 9.283, 6.997], [12.749, 2.089, 14.177], [11.995, 13.753, 2.0]]}}, "run_times": ["melt and quench on a learned NEP in LAMMPS, and an anneal on PET-MAD-S 1.6, 6 runs (100 atoms): 1,254 to 1,396 s each on 4 vCPUs (AMD EPYC).", "r²SCAN+rVV10 relaxation in VASP, 6 runs (100 atoms): 545 to 1,979 s each on 16 vCPUs (AMD EPYC, Intel Xeon).", "r²SCAN response to a field in VASP, 4 runs (100 atoms): 1,641 to 2,560 s each on 16 vCPUs (AMD EPYC, Intel Xeon).", "r²SCAN+rVV10 force constants in VASP, 4 runs (100 atoms): 718 to 1,006 s each on 16 vCPUs (AMD EPYC, Intel Xeon).", "r²SCAN+rVV10 elastic constants in VASP, 6 runs (100 atoms): 768 to 2,239 s each on 16 vCPUs (AMD EPYC, Intel Xeon).", "HSE06 levels in VASP, 4 runs (100 atoms): 157 to 212 s each on 16 vCPUs (AMD EPYC, Intel Xeon).", "r²SCAN optical spectrum in VASP, 4 runs (100 atoms): 443 to 1,132 s each on 16 vCPUs (AMD EPYC, Intel Xeon)."]}